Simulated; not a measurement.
{"formula": "CaAgCl4", "space_group": "I4_1md", "property": "orbital make-up of the electronic states", "method": {"name": "r²SCAN+rVV10, with Löwdin's projections of the states", "program": "our DFT code", "known_error": "In our tests on 61 crystals, our DFT code and VASP agreed within 0.05 eV on a centre and 1 point on a share nine times in ten, but another choice of orbitals often changes a share by 10 to 60% of itself, and typically moves a centre by 0.1 eV, or by 0.3 for an early metal's d and 0.7 for a metal's p."}, "notes": ["Our DFT code projects the states on free atoms' orbitals, made orthogonal by Löwdin's method, and our own script averages over energy, so counts and shares are approximate.", "A shell's centre is the mean energy of the middle 80% of its filled states, over all its element's atoms, and its marks are the means around their 10% and 90% points. Its count includes its share of the bonds, so a formally empty shell has one too.", "Energies are from the valence-band top, and states are counted down to −12 eV, or −17 for Cl 3p. A shell may have gaps between its marks, so its centre is a mean and needn't be a level. Weight in a distant band can pull a mark far out, and the centre too.", "The shares of the highest filled and the lowest empty state are means over any states that are degenerate with them. Those within 0.3 eV can differ, since a flatter band nearby can outweigh that state.", "The rest of the states lies in shells that aren't named, such as most elements' outer s, or in no orbital, as between the atoms. Most metals' empty p shells aren't projected on, so their neighbours' counts and shares take in part of that weight.", "The empty d shell of Ca is projected on for the shares, and not for the counts.", "The d shell of Ca is wide enough to take in part of the neighbours' states, so its weight in the filled states can be too high.", "The remaining notes are on the crystal's structure and ground state.", "Without a U, the gap in r²SCAN+rVV10 of a compound with moments on an open d shell can be several times too narrow.", "r²SCAN+rVV10 can choose the wrong magnetic order, or give one to a crystal that really has none."], "structure": {"cell": {"a": 8.996, "c": 7.779}, "sites": [["Ag", "4a", 0, 0, 0], ["Ca", "4a", 0, 0, 0.4982], ["Cl", "8b", 0, 0.3039, 0.4847], ["Cl", "8b", 0, 0.3112, 0.0211]], "relaxed_in": "r²SCAN+rVV10", "starting_structure": "a calculated one from the Alexandria database"}, "values": {"filled_shells": {"Ag 4d": {"electrons_per_atom": 9.5, "centre_eV": -3.2, "lower_mark_eV": -4.6, "upper_mark_eV": -1.1}, "Cl 3p": {"electrons_per_atom": 5.6, "centre_eV": -2.16, "lower_mark_eV": -4.0, "upper_mark_eV": -1.0}}, "shares_within_0.3_eV_of_the_valence_band_top_percent": {"Cl 3p": 67, "Ag 4d": 31, "Ca 3d": 1, "the rest": 2}, "shares_within_0.3_eV_of_the_conduction_band_bottom_percent": {"Cl 3p": 60, "Ag 4d": 36, "Ca 3d": 1, "the rest": 2}, "shares_of_the_highest_filled_state_percent": {"Cl 3p": 67, "Ag 4d": 31, "Ca 3d": 1, "the rest": 1}, "shares_of_the_lowest_empty_state_percent": {"Cl 3p": 62, "Ag 4d": 36, "the rest": 2}, "other_spins_edge_below_the_valence_band_top_eV": 0.36, "other_spins_edge_above_the_conduction_band_bottom_eV": 4.08, "top_and_bottom_have_opposite_spins": true}, "ground_state": {"method": "r²SCAN+rVV10", "program": "our DFT code", "energy_above_hull_meV_per_atom": 43, "magnetic_order": "ferromagnetic"}, "run_times": {"this_property": ["Our DFT code, r²SCAN+rVV10 single point with density of states, 2 runs (12 atoms, 5×5×5 k-mesh, 10×10×10 k-mesh for the density of states, spin-polarised): 90 to 93 s each on 16 vCPUs (Intel Xeon).", "Of these, the runs added for the analysis of the shells (methods run: r²SCAN+rVV10) used 24 vCPU-minutes.", "Of these, the runs added for the analysis of the band edges (methods run: r²SCAN+rVV10) used 25 vCPU-minutes.", "A calculation may also rest on runs that weren't added for it."]}}